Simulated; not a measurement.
{"film": "amorphous Ga–Zn oxide (Ga:Zn = 2:1)", "defect": "one H in an oxygen vacancy", "method": "Plane-wave PAW DFT in VASP 6.6.1, with the potentials In_d, Ga_d_GW, Zn, O and H, at 450 eV, in a periodic amorphous cell of about 72 metal atoms, made self-consistent at the one k-point (¼, ¼, ¼). Each run begins with a rough one in PBEsol, which in a charged cell gives a BRMIX warning, as it starts from neutral atoms. Every run is a single point at a structure that r²SCAN relaxed in our DFT code, in a cell that a learned potential had quenched. A defect's structure is a minimum from a search about one site. It needn't be the lowest there, nor its charge the stable one. The cell has one defect for about 100 O, and a uniform background cancels any charge. Its O are matched to the perfect film's by the least movement, which also names any vacant site, and a distance from the defect is from the nearest of that site and its H. r²SCAN and LAK are meta-GGAs, and HSE06 is a screened hybrid. A quadrupole coupling, as NMR sees it, is C_Q = eQV_zz/h, where V_zz is the largest principal value in size of the electric field gradient at the nucleus, with the atoms at rest and no spin. η is that tensor's asymmetry, from 0 to 1, and near 1 the sign of C_Q means little. Q is 2.85783 for ²H, −25.58 for ¹⁷O, 772 for ¹¹⁵In, 107 for ⁷¹Ga and 122 for ⁶⁷Zn, in mb (Pyykkö, Mol. Phys. 116, 1328, 2018), the last good to 8%. The cores are frozen, so their polarisation is left out. The atoms described are any H, any hydroxyl's O, the nearest metal to any H on metal and, where electrons are trapped, the nearby metal or pair of metals whose spheres gain most s electrons in r²SCAN. Beside an H, those must also match the metals that hold the electrons in our DFT code. If that leaves no O or no metal, the most changed one is added, which is that within 4 Å whose 1s level the defect moves most, up or down. In, Ga and Zn count as bonded to O within 2.65, 2.35 and 2.5 Å, and to H within 2.45, 2.2 and 2.25, and H to O within 1.3.", "film's_making": "The film is modelled by 8 cubic, periodic and stoichiometric cells of 168 atoms, with no surface and no hydrogen of their own. A learned potential cooled each from a melt, at 10 K/ps from 1,900 to 700 K, at no pressure. r²SCAN relaxed the cells to zero pressure, though a cube keeps a shear stress of about 1 GPa, and aged them: it put a vacancy (neutral, and +2) or a proton at each O, or a hydride beside each metal atom, relaxed, undid that and relaxed again, and kept any form that was over 0.04 eV lower with no O–O or metal–metal bond. A wider search can still find lower ones. A sputtered or ALD film isn't made so, and its structure may differ.", "known_errors": "Against PySCF's r²SCAN with all electrons in 11 small molecules, the gradients at In, Ga and Zn were on average 10 to 12% too small with the usual potentials, and 2 to 4% with semicore ones, which free the next s and p shells. With either they were about 4% too small at O, and 3% too large at H. In four cells of amorphous InGaZnO₄, semicore potentials raised In's by 10%, Ga's by 9% and Zn's by 4%. No value here is corrected for that. In five defects' cells with the usual potentials, a cutoff of 600 eV or four k-points moved an element's in r²SCAN by under 1% on average. No larger cell was tried, and no second code has repeated a film.", "lab_check": "Against seven measured couplings of Zn, Ga and O in crystalline oxides and hydroxides, r²SCAN's median miss was 20%, which misses our bar of 15%, LAK's 20% and HSE06's 18%. r²SCAN's were 20 to 26% too small at three Ga, 43% at the one Zn, and up to 17% too large at three O. With semicore potentials, which we tried afterwards, its median miss was 18%. We found none at In or H, or in a film.", "series": "Quadrupole couplings: single H atoms in oxygen vacancies in amorphous Ga–Zn oxide (Ga:Zn = 2:1)", "cell": {"name": "cell 1, site 96", "atoms_with_no_defect": "Ga48 Zn24 O96", "side_Å": 12.83, "film's_density_g/cm³": 5.08}, "charge": "+1", "hydrogen_is": "H on metal", "metals_about_the_vacant_site_in_the_perfect_film": "Ga2Zn", "atoms_within_4_Å_of_the_defect_or_described_below,_by_their_numbers_in_this_cell,_xyz_in_Å": "the vacant site: 0.20 0.15 0.13; H 167: 0.00 0.00 0.00; Ga 17: -0.54 -0.51 -1.40; Zn 53: -0.01 2.27 0.59; O 76: -2.33 -0.59 1.06; O 141: -0.37 1.47 2.40; O 153: 1.08 -0.80 -2.40; Ga 12: -1.23 -0.22 2.47; O 79: 2.80 1.06 -0.69; O 103: -1.11 0.90 -2.50; O 158: 0.52 2.73 -1.19; O 121: -1.67 -1.97 -1.46; Ga 3: 2.72 -0.61 -1.53; O 128: 2.25 0.53 2.46; O 102: -0.26 -1.78 2.68; Ga 44: 3.09 1.46 1.08; Ga 26: -2.55 -2.20 0.19; O 93: -1.82 2.96 -0.12; O 123: 2.87 -2.04 -0.35; Ga 25: -1.49 2.66 -1.91; Zn 70: 0.63 0.89 -3.54; Ga 4: 2.25 2.65 -1.70; O 101: 2.55 3.21 1.14", "nuclei": [{"nucleus": "²H of atom 167", "is": "an H on metal", "neighbours_(and_how_many_O_each_metal_has)": "Ga at 1.58 Å (3 O); nearest O at 2.62 and 2.75 Å", "C_Q_MHz": {"r²SCAN": 0.071, "LAK": 0.074, "HSE06": 0.072}, "η": {"r²SCAN": 0.04, "LAK": 0.04, "HSE06": 0.05}}, {"nucleus": "¹⁷O of atom 141", "is": "the most changed O within 4 Å", "neighbours_(and_how_many_O_each_metal_has)": "Ga at 1.90 Å (4 O), Ga at 1.92 Å (4 O), Zn at 2.02 Å (4 O), Zn at 2.23 Å (5 O)", "from_the_defect_Å": 2.69, "in_the_perfect_film": "Ga at 1.88 Å (4 O), Ga at 1.89 Å (4 O), Zn at 2.13 Å (5 O)", "moved_from_there_Å": 0.15, "in_the_perfect_film_in_r²SCAN": {"C_Q_MHz": -3.85, "η": 0.73}, "C_Q_MHz": {"r²SCAN": 2.45, "LAK": 2.36, "HSE06": 2.53}, "η": {"r²SCAN": 0.49, "LAK": 0.5, "HSE06": 0.5}}, {"nucleus": "⁷¹Ga of atom 17", "is": "the nearest metal to an H on metal", "neighbours": "O at 1.85, 1.87 and 1.92 Å; H at 1.58 Å; nearest metal Zn at 2.81 Å", "from_the_defect_Å": 1.58, "in_the_perfect_film": "O at 1.83, 1.86, 1.87 and 1.92 Å; nearest metal Zn at 2.77 Å", "moved_from_there_Å": 0.08, "in_the_perfect_film_in_r²SCAN": {"C_Q_MHz": 14.1, "η": 0.79}, "C_Q_MHz": {"r²SCAN": 19.2, "LAK": 19.1, "HSE06": 19.9}, "η": {"r²SCAN": 0.74, "LAK": 0.74, "HSE06": 0.73}}], "other_atoms_within_4_Å": {"columns": "the atom (and its neighbours), its distance from the defect in Å, C_Q in MHz in the perfect film in r²SCAN, the same here in r²SCAN, LAK and HSE06, and η here in r²SCAN", "rows": ["Zn 53 (4 O) 2.19 -10.8 -27.2 -27.7 -28.6 0.32", "O 76 (Ga2Zn) 2.62 5.37 4.64 4.31 4.80 0.74", "O 153 (Ga2Zn2) 2.75 -2.94 -2.45 -2.31 -2.58 0.75", "Ga 12 (4 O) 2.77 -9.3 27.2 27.1 28.2 0.26", "O 79 (Ga3) 2.88 6.45 6.14 5.76 6.33 0.31", "O 103 (Ga2Zn, was Ga2Zn2) 2.88 -3.94 4.18 4.00 4.24 0.75", "O 158 (Ga2Zn, was Ga2Zn2) 2.92 3.67 5.20 4.82 5.32 0.55", "O 121 (Ga2Zn) 2.97 4.28 4.13 3.86 4.33 0.78", "Ga 3 (4 O) 3.11 -5.9 -7.8 -7.9 -8.1 0.22", "O 128 (Ga2Zn) 3.13 4.11 4.66 4.37 4.77 0.08", "O 102 (Ga3) 3.23 6.44 5.88 5.39 6.13 0.66", "Ga 44 (4 O) 3.31 19.6 -15.9 -15.8 -16.5 0.29", "Ga 26 (4 O) 3.37 14.7 -13.1 -13.2 -13.7 0.69", "O 93 (Ga2Zn) 3.47 5.51 4.48 4.30 -4.61 0.98", "O 123 (Ga3) 3.48 5.63 5.29 4.86 5.54 0.14", "Ga 25 (5 O) 3.59 8.2 10.8 11.1 11.3 0.84", "Zn 70 (5 O) 3.71 -16.5 22.1 22.6 22.3 0.46", "Ga 4 (4 O) 3.72 20.2 21.1 21.2 22.1 0.95", "O 101 (Ga3, was Ga2Zn) 4.00 3.70 4.39 4.14 4.55 0.80"]}, "run_times": ["r²SCAN ground state, with core levels and field gradients, in VASP, 2 runs (168 atoms): 550 to 770 s each on 16 vCPUs (AMD EPYC, Intel Xeon).", "LAK ground state, with core levels and field gradients, in VASP (168 atoms): 921 s on 16 vCPUs (AMD EPYC).", "HSE06 ground state, with core levels and field gradients, in VASP (168 atoms): 2,807 s on 16 vCPUs (AMD EPYC)."]}